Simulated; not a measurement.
{"formula": "KNa2In3Cl6", "space_group": "C2/m", "property": "effective masses", "method": {"name": "r²SCAN+rVV10 without spin–orbit coupling or phonons, as the bare bands' conductivity masses, averaged over each edge's carriers at 300 K", "program": "The DFT code and BoltzTraP2 26.3.1", "known_error": "We have no test on bands as narrow as its holes', whose masses depend strongly on the functional, and whose real carriers often hop as small polarons, while in our tests the electrons' masses of 12 semiconductors were 8% off HSE06's."}, "notes": ["A carrier's mass is the harmonic mean over directions.", "The distance to the next band is the least at one k-point, among the states within 0.1 eV of the edge.", "Spin–orbit coupling on its heavy atoms can change the masses markedly.", "Coordinates of k are in the reciprocal axes of the conventional cell.", "The remaining notes are on the crystal's structure and ground state.", "The gap of a halide in r²SCAN+rVV10 is typically 25 to 35% too narrow, by our tests."], "structure": {"cell": {"a": 19.178, "b": 4.158, "c": 8.713, "beta": 105.69}, "sites": [["K", "2a", 0, 0, 0], ["Na", "4i", 0.3251, 0, 0.6654], ["In", "2c", 0, 0, 0.5], ["In", "4i", 0.3356, 0, 0.1908], ["Cl", "4i", 0.1826, 0, 0.1149], ["Cl", "4i", 0.1776, 0, 0.5619], ["Cl", "4i", 0.4703, 0, 0.7394]], "relaxed_in": "r²SCAN+rVV10", "starting_structure": "a calculated one from the Alexandria database"}, "values": {"electron_mass_mₑ": 1.1, "electron_masses_by_direction_mₑ": {"along b": 0.6, "along c": 1.1, "normal to the bc plane": 7.8}, "electron_density_of_states_mass_mₑ": 1.9, "effective_density_of_conduction_states_at_300_K_per_cm3": 6.6e+19, "conduction_bottom_at": "zone-boundary point k = (0.5, 0.5, 0)", "distance_to_the_next_conduction_band_eV": 0.3, "hole_mass_mₑ": 6.7, "hole_masses_by_direction_mₑ": {"at 16° from c": 4.4, "along b": 8.6, "at 16° from the normal to the bc plane": 9.6}, "hole_density_of_states_mass_mₑ": 9.0, "effective_density_of_valence_states_at_300_K_per_cm3": 6.8e+20, "valence_top_at": "zone-boundary point k = (0, 0, 0.5)", "distance_to_the_next_valence_band_eV": 0.03}, "ground_state": {"method": "r²SCAN+rVV10", "program": "dft", "energy_above_hull_meV_per_atom": 71, "magnetic_order": "none"}, "run_times": {"this_property": ["r²SCAN+rVV10 single point with band energies, 5 runs (12 atoms, 36 k-points): from 5 s (bands at 50 k-points) to 47 s (bands at 263 k-points) on 16 vCPUs, summing to 1.8 min.", "BoltzTraP2, band interpolation and Boltzmann transport (12 atoms, 5 bands, 559 irreducible k-points): 4 s on 4 vCPUs (AMD EPYC).", "Together these used 28 vCPU-minutes."]}}